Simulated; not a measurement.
{"formula": "TmCdInCl6", "space_group": "P-31c", "property": "band gap", "method": {"name": "HSE06, without phonons or spin–orbit coupling", "program": "our DFT code", "known_error": "In our tests on six semiconductors with 4f electrons in the core, HSE06's gap was narrower than the measured one, mostly an edge of absorption, by 0.35 eV on average and by up to 0.6."}, "notes": ["Real 4f levels can lie within the gap, and absorb light below it.", "The gap with spin–orbit coupling isn't calculated, since our PAW files with 4f electrons in the core are only scalar-relativistic.", "Spin–orbit coupling, which is left out, may narrow this gap.", "The remaining notes are on the crystal's structure and ground state.", "Tm is calculated as trivalent, with its 4f electrons held in the core, so their moment and levels are left out. Its PAW file is pslibrary's, regenerated with an added f projector that was set by agreement with VASP.", "Tm's empty 4f level may really lie below the conduction band, and narrow the gap."], "values": {"band_gap_eV": 3.82, "gap_type": "direct", "valence_top_at": "Γ", "conduction_bottom_at": "Γ", "least_direct_gap_eV": 3.82, "band_gap_with_spin_orbit_eV": null}, "structure": {"cell": {"a": 6.803, "c": 13.283}, "sites": [["Tm", "2c", "1/3", "2/3", 0.25], ["Cd", "2d", "2/3", "1/3", 0.25], ["In", "2b", 0, 0, 0], ["Cl", "12i", 0.0036, 0.3766, 0.1368]], "relaxed_in": "r²SCAN+rVV10", "starting_structure": "a calculated one from the Alexandria database"}, "ground_state": {"method": "r²SCAN+rVV10", "program": "our DFT code", "energy_above_hull_meV_per_atom": 29, "band_gap_eV": 3.19, "magnetic_order_without_4f_moments": "none"}, "run_times": {"this_property": ["Our DFT code, HSE06 single point with band energies (18 atoms, 12 k-points, bands at 3 k-points): 2.3 min on 16 vCPUs (Intel Xeon)."]}}